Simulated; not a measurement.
{"formula": "BN", "space_group": "F-43m", "property": "relaxed structure and ground state", "method": {"name": "HSEsol", "program": "dft", "in_general": "The crystal is relaxed with density functional theory in a plane-wave PAW code, using HSEsol, a hybrid of PBEsol with a quarter of exact exchange at short range, with spin. DFT starts from a learned potential's guess (PET-MAD or PET-OMat) where that lies near the starting structure, and from the starting structure too where the guess goes far. A few collinear magnetic orders are tried wherever a moment survives, and the relaxation keeps the starting symmetry unless such an order lowers it. All this is at 0 K, for perfectly ordered crystals, without zero-point energy, spin–orbit coupling, a Hubbard U or long-range dispersion forces. Here r²SCAN relaxes each crystal first and searches its magnetic orders. HSEsol then relaxes it again on a coarser k-mesh, and its energy is corrected to the usual mesh by the change that r²SCAN shows between the two. In HSE06, where we tested it, that leaves an error of about 2 meV per atom in an insulator, and up to 20 in a metal. Where both functionals give a crystal no moments and a gap of over 0.15 eV, and r²SCAN shows that the coarser mesh displaces its structure, that is corrected in the same way.", "caveats": ["HSEsol keeps HSE06's screening length, which HSE06's authors chose partly by its agreement with 13 solids' measured band gaps, and this crystal may have been among them."]}, "structure": {"cell": {"a": 3.584}, "sites": [["B", "4a", 0, 0, 0], ["N", "4c", 0.25, 0.25, 0.25]], "relaxed_in": "HSEsol", "starting_structure": "a measured one from the Crystallography Open Database", "before_relaxation": {"space_group": "F-43m", "cell": {"a": 3.615}, "sites": [["B", "4a", 0, 0, 0], ["N", "4c", 0.25, 0.25, 0.25]]}}, "values": {"volume_Å3_per_atom": 5.76, "density_g_per_cm3": 3.58, "formation_energy_eV_per_atom": -1.421, "band_gap_eV": 5.72, "least_direct_gap_eV": 10.65, "magnetic_order": "none"}, "measured": ["Measured at an unlisted temperature: a = 3.615 Å (Wyckoff, Crystal Structures, volume 1, 1963; COD 9008834). That crystal was made under high pressure. The relaxed volume is 2.5% smaller."], "notes_on_the_results": {"notes": ["Relaxed BN: space group F-43m, 2 atoms in the primitive cell, 5.76 Å³ per atom, 3.58 g/cm³", "Neighbours: B has 4 N at 1.55 Å. N has 4 B at 1.55 Å.", "Formation energy: −1.421 eV per atom, from α-rhombohedral B (space group R-3m) and N₂ molecules.", "Magnetism: no moments.", "r²SCAN had relaxed the crystal to 5.88 Å³ per atom.", "Band gap (HSEsol): 5.72 eV, indirect, from Γ to X. The least direct gap is 10.65 eV, at Γ. On this structure r²SCAN's gap is 5.03 eV, and its least direct gap is 9.69 eV."]}, "run_times": {"this_calculation": ["r²SCAN single point, 4 runs (2 atoms): from 2 s to 3 s (both of those: 15×15×15 k-mesh) on 4 vCPUs (Intel Xeon), summing to 10 s.", "r²SCAN relaxation (2 atoms, 9×9×9 k-mesh, 4 steps): 2 s on 4 vCPUs (Intel Xeon).", "HSEsol relaxation (2 atoms, 6×6×6 k-mesh, 4 steps): 15 s on 16 vCPUs (Intel Xeon).", "r²SCAN single point with band energies, 2 runs (2 atoms, 9×9×9 k-mesh): 1 s (bands at 146 k-points) and 1 s (bands at 5 k-points) on 4 vCPUs (Intel Xeon).", "HSEsol single point with band energies (2 atoms, 432 k-points, bands at 1 k-point): 2 s on 16 vCPUs (Intel Xeon).", "Together these used 5.5 vCPU-minutes."]}}